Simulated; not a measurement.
{"formula": "Mg3Bi2", "space_group": "P-3m1", "property": "relaxed structure and ground state", "method": {"name": "r²SCAN+D3", "program": "dft", "in_general": "The crystal is relaxed with density functional theory in a plane-wave PAW code, using r²SCAN+D3, with spin. That is r²SCAN, a meta-GGA functional, with the D3(BJ) correction for dispersion forces. DFT starts from a learned potential's guess (PET-MAD or PET-OMat) where that lies near the starting structure, and from the starting structure too where the guess goes far. A few collinear magnetic orders are tried wherever a moment survives, and the relaxation keeps the starting symmetry unless such an order lowers it. All this is at 0 K, for perfectly ordered crystals, without zero-point energy, spin–orbit coupling or a Hubbard U. D3 adds an attraction between pairs of atoms, whose strength goes by their elements and their numbers of neighbours. It is used with Becke–Johnson damping and without its three-body term. D4 has one, but its pair terms differ too, since they depend on charges and have other fitted numbers. In the binding between layers, chains or molecules, that difference outweighed the triples in about half of 38 crystals that we compared. For some elements the pairs' strength can change abruptly with the number of neighbours, which put steps of up to 75 meV per atom in the energies of their measured crystals as we scaled the cells. Such steps turned up with Cr, Mn, Fe, Co, Ni, Ge, Mo, Tc, Ru, Pd, In, Sn, W, Re, Tl and Pb, though seldom with some of them.", "caveats": ["Spin–orbit coupling, which is left out, may narrow or close this gap. In our tests on 266 insulators with bismuth, pooled over methods from PBE and r²SCAN to hybrids and G₀W₀, it took 0.45 eV off the gap in the median, and up to 1.7."]}, "values": {"volume_Å3_per_atom": 27.26, "density_g_per_cm3": 5.98, "formation_energy_eV_per_atom": -0.317, "band_gap_eV": 0.29, "least_direct_gap_eV": 0.52, "magnetic_order": "none"}, "structure": {"cell": {"a": 4.63, "c": 7.343}, "sites": [["Mg", "1a", 0, 0, 0], ["Mg", "2d", "1/3", "2/3", 0.3712], ["Bi", "2d", "1/3", "2/3", 0.7773]], "relaxed_in": "r²SCAN+D3", "starting_structure": "a calculated one from the Materials Project", "before_relaxation": {"space_group": "P-3m1", "cell": {"a": 4.676, "c": 7.407}, "sites": [["Mg", "1a", 0, 0, 0], ["Mg", "2d", "1/3", "2/3", 0.37], ["Bi", "2d", "1/3", "2/3", 0.777]]}}, "notes_on_the_results": {"notes": ["Relaxed Mg₃Bi₂: space group P-3m1, 5 atoms in the primitive cell, 27.26 Å³ per atom, 5.98 g/cm³", "Neighbours: Mg1 has 6 Bi at 3.13 Å [octahedron, angles 85 to 95°]. Mg2 has 4 Bi (3 at 2.89 and 1 at 2.98 Å) and 3 Mg at 3.27 Å. Bi has 7 Mg (3 at 2.89, 1 at 2.98 and 3 at 3.13 Å).", "Formation energy: −0.317 eV per atom, from hcp Mg (space group P6_3/mmc) and rhombohedral Bi (space group R-3m).", "Magnetism: no moments survive from a start with parallel spins.", "Band gap (r²SCAN+D3): 0.29 eV, indirect, from Γ to a point near k = (0.43, 0, 0.33). The least direct gap is 0.52 eV, at Γ. Spin–orbit coupling, which is left out, may narrow or close this gap. In our tests on 266 insulators with bismuth, pooled over methods from PBE and r²SCAN to hybrids and G₀W₀, it took 0.45 eV off the gap in the median, and up to 1.7. Here k is in the reciprocal axes of the conventional cell."]}, "run_times": {"this_calculation": ["r²SCAN+D3 single point, 4 runs (5 atoms): from 3 s (108 k-points, light settings) to 4 s (108 k-points, spin-polarised, light settings) on 4 vCPUs (AMD EPYC), summing to 15 s.", "r²SCAN+D3 relaxation (5 atoms, 196 k-points, 6 steps): 6 s on 4 vCPUs (AMD EPYC).", "r²SCAN+D3 single point with band energies, 4 runs (5 atoms, 240 k-points): from 4 s (bands at 31 k-points) to 6 s (bands at 118 k-points) on 4 vCPUs (AMD EPYC), summing to 19 s.", "s-dftd3, D3 dispersion energies at several volumes (5 atoms): 1 s on 4 vCPUs (AMD EPYC).", "Together these used 2.7 vCPU-minutes."]}}